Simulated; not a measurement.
{"formula": "Ca2YCu", "space_group": "P4mm", "property": "relaxed structure and formation energy", "method": {"name": "r²SCAN", "program": "dft", "known_error": "On alloys and other crystals with few anions or none in our tests, it missed measured formation enthalpies by 0.05 eV per atom and volumes by 1.5% on average. Its competing phases and elements may have used any of our builds. Put on one zero, their energies agreed within 0.13 meV per atom in nine of ten, but about one magnetic run in fifty ended in another state."}, "notes": ["A learned potential took the relaxation's first steps, and DFT finished it. No distortion of lower symmetry was looked for, except any that an order of spins or orbitals brings, so the crystal may be unstable against one.", "The hull is built from a list of measured and predicted phases of these elements, in the same method. Most of those were relaxed by a learned potential and then loosely by DFT, which in a few left the potential's cell as it was.", "In our tests the cohesive energies of 22 transition metals missed by 0.4 eV per atom on average, and a compound carries its elements' errors in proportion.", "The states at the Fermi level are averaged over about 0.1 eV.", "A label such as Ca1 counts that element's sites, in the structure's order.", "The formation energy is relative to fcc Ca, hcp Y (ferromagnetic in r²SCAN, unlike the real metal; the moments lower that metal by about 40 meV per Y atom) and fcc Cu.", "Our list of phases has no other structure of this formula, so none was compared.", "r²SCAN can give a metal moments that are too large, or that the real one lacks, and can choose the wrong order."], "caution": "Some of these results are doubtful; see the notes after them.", "structure": {"cell": {"a": 3.587, "c": 9.479}, "sites": [["Ca", "1a", 0, 0, 0], ["Ca", "1b", 0.5, 0.5, 0.3371], ["Y", "1a", 0, 0, 0.646], ["Cu", "1b", 0.5, 0.5, 0.7984]], "relaxed_in": "r²SCAN", "before_relaxation": {"source": "a calculated one from the Alexandria database", "space_group": "P4mm", "cell": {"a": 3.594, "c": 9.43}, "sites": [["Ca", "1a", 0, 0, 0], ["Ca", "1b", 0.5, 0.5, 0.3354], ["Y", "1a", 0, 0, 0.6402], ["Cu", "1b", 0.5, 0.5, 0.7967]]}}, "values": {"formation_energy_eV_per_atom": -0.035, "energy_above_hull_meV_per_atom": 87, "cohesive_energy_eV_per_atom": 3.08, "band_gap_eV": 0.0, "states_at_fermi_level_per_eV_per_atom": 0.66, "unenhanced_sommerfeld_coefficient_mJ_per_K2_per_mol_of_atoms": 1.54, "density_g_per_cm3": 3.17, "volume_Å3_per_atom": 30.48, "magnetic_order": "ferromagnetic", "kind_of_order_is_decided_in_this_method": false, "net_moment_μB_per_formula_unit": 0.53, "dimensions_of_bonding": 3, "is_polar": true, "nearest_neighbours_Å": {"Y–Cu": 2.92, "Ca–Cu": 3.18, "Ca–Ca": 3.59}, "neighbours": {"Ca1": "4 Cu at 3.18 Å, 1 Y at 3.36 Å and 8 Ca (4 at 3.59 and 4 at 4.08 Å)", "Ca2": "8 Ca (4 at 3.59 and 4 at 4.08 Å) and 4 Y at 3.87 Å", "Y": "4 Cu at 2.92 Å, 5 Ca (1 at 3.36 and 4 at 3.87 Å) and 4 Y at 3.59 Å", "Cu": "4 Y at 2.92 Å and 4 Ca at 3.18 Å"}, "shortest_distances_of_other_pairs_Å": {"Cu–Cu": 3.59}, "lowest_mixture_of_other_formulas": [{"formula": "YCu", "space_group": "Pnma", "share_of_atoms": 0.5, "formation_energy_eV_per_atom": -0.242, "structure_is_from": "the Materials Project"}, {"formula": "Ca", "share_of_atoms": 0.5}], "energy_above_that_mixture_meV_per_atom": 87}, "notes_on_the_results": {"notes": ["The magnetic order is undecided, since no order with opposed spins was tried."]}, "run_times": {"relaxation_and_ground_state": ["The learned potential PET-MAD, first guess at the structure, which DFT may not use (4 atoms): 16 s on 4 vCPUs (AMD EPYC).", "r²SCAN single point, 4 runs (4 atoms): from 7 s (256 k-points, light settings) to 18 s (256 k-points, spin-polarised, light settings) on 4 vCPUs, summing to 53 s.", "r²SCAN relaxation (4 atoms, 324 k-points, spin-polarised, 6 steps): 42 s on 4 vCPUs (Intel Xeon).", "r²SCAN relaxation, 2 runs (4 atoms, 1,690 k-points): 16 s (5 steps) and 42 s (spin-polarised, 4 steps) on 16 vCPUs.", "r²SCAN single point with band energies (4 atoms, 1,690 k-points, bands at 178 k-points, spin-polarised): 45 s on 16 vCPUs (Intel Xeon).", "Together these used 35 vCPU-minutes."]}}